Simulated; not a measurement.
{"formula": "Rh6In2C", "space_group": "Fm-3m", "property": "band gap", "method": {"name": "HSE06, without phonons or spin–orbit coupling", "program": "dft", "known_error": "In our tests HSE06 closed several narrow gaps, of up to 0.3 eV, and an optical one of 0.75 eV. A zero can also be false where the real crystal has a lower symmetry."}, "values": {"band_gap_eV": 0.0, "band_gap_with_spin_orbit_eV": null}, "structure": {"cell": {"a": 7.987}, "sites": [["Rh", "24e", 0.2543, 0, 0], ["In", "8c", 0.25, 0.25, 0.25], ["C", "4a", 0, 0, 0]], "relaxed_in": "r²SCAN", "starting_structure": "a guess, made by putting other elements into another crystal's structure, and relaxing or resizing it with learned potentials"}, "ground_state": {"method": "r²SCAN", "program": "dft", "energy_above_hull_meV_per_atom": 0, "band_gap_eV": 0.0, "magnetic_order": "none"}, "notes_on_the_results": {"notes": ["HSE06 with spin–orbit coupling wasn't run, since so plain a metal would have no gap with it either."]}, "run_times": {"this_property": ["HSE06 single point with band energies (9 atoms, 5×5×5 k-mesh, bands at 7 k-points): 19 s on 16 vCPUs (AMD EPYC)."]}}